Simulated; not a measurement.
{"formula": "Ba6MgAg2", "space_group": "Immm", "property": "orbital make-up of the electronic states", "method": {"name": "r²SCAN, with Löwdin's projections of the states", "program": "our DFT code", "known_error": "In our tests on 61 crystals, our DFT code and VASP agreed within 0.05 eV on a centre and 1 point on a share nine times in ten, but another choice of orbitals often changes a share by 10 to 60% of itself, and typically moves a centre by 0.1 eV, or by 0.3 for an early metal's d and 0.7 for a metal's p."}, "notes": ["Our DFT code projects the states on free atoms' orbitals, made orthogonal by Löwdin's method, and our own script averages over energy, so counts and shares are approximate.", "A shell's centre is the mean energy of the middle 80% of its filled states, over all its element's atoms, and its marks are the means around their 10% and 90% points. Its count includes its share of the bonds, so a formally empty shell has one too.", "Energies are from the Fermi level, and states are counted down to −12 eV, or −17 for Ba 5p. A shell may have gaps between its marks, so its centre is a mean and needn't be a level. Weight in a distant band can pull a mark far out, and the centre too.", "Densities of states are of both spins, and are converged to about 5%, except beside narrow peaks and in dips. Those at the Fermi level are averaged over about 0.1 eV, so beside a steep edge they take in its tail.", "The rest of the states lies in shells that aren't named, such as most elements' outer s, or in no orbital, as between the atoms. Most metals' empty p shells aren't projected on, so their neighbours' counts and shares take in part of that weight.", "The empty d shell of Ba is projected on for the shares, and not for the counts.", "The d shell of Ba is wide enough to take in part of the neighbours' states, so its weight at the Fermi level can be too high.", "These states are calculated without spin–orbit coupling, which would split Ba 5p.", "The remaining notes are on the crystal's structure and ground state.", "r²SCAN can give a metal moments that are too large, or that the real one lacks, and can choose the wrong order."], "structure": {"cell": {"a": 11.262, "b": 11.892, "c": 12.39}, "sites": [["Ba", "8l", 0, 0.1853, 0.2431], ["Ba", "8m", 0.3147, 0, 0.3353], ["Ba", "8n", 0.2846, 0.1751, 0], ["Mg", "2a", 0, 0, 0], ["Mg", "2c", 0.5, 0.5, 0], ["Ag", "4g", 0, 0.3225, 0], ["Ag", "4j", 0.5, 0, 0.1167]], "relaxed_in": "r²SCAN", "starting_structure": "a calculated one from the Alexandria database"}, "values": {"filled_shells": {"Ba 5p": {"electrons_per_atom": 6.0, "centre_eV": -14.6, "lower_mark_eV": -14.8, "upper_mark_eV": -14.4}, "Ag 4d": {"electrons_per_atom": 9.9, "centre_eV": -4.94, "lower_mark_eV": -5.3, "upper_mark_eV": -4.7}}, "mean_states_per_eV_per_atom_in_ranges_from_the_fermi_level": {"−1.5 to 0 eV": 0.71, "−0.3 to 0 eV": 0.82, "0 to 0.3 eV": 1.15, "0 to 1.5 eV": 1.4}, "shares_at_the_fermi_level_percent": {"Ba 5d": 75, "Ag 4d": 1, "the rest": 24}}, "ground_state": {"method": "r²SCAN", "program": "our DFT code", "energy_above_hull_meV_per_atom": 3, "magnetic_order": "ferromagnetic"}, "notes_on_the_results": {"notes": ["Within 1.5 eV of the Fermi level the density of states, per eV and atom and averaged over about 0.1 eV, is highest (1.73) at +1.35 eV. Within 1.5 eV of the Fermi level it is lowest (0.40) at −1.25 eV."]}, "run_times": {"this_property": ["Our DFT code, r²SCAN single point with density of states, 2 runs (18 atoms, 5×5×5 k-mesh, 8×8×8 k-mesh for the density of states, spin-polarised): 8.6 to 15 min each on 32 vCPUs.", "Of these, the runs added for the analysis of the shells (methods run: r²SCAN) used 4.6 vCPU-hours.", "Of these, the runs added for the analysis of the Fermi level (methods run: r²SCAN) used 8.3 vCPU-hours.", "A calculation may also rest on runs that weren't added for it."]}}